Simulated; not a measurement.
{"subject": "Diffusion of one Co adatom on Rh(111) with a quarter monolayer of Cl", "series": ["Adatoms on Rh(111) with a quarter monolayer of Cl, in which the adatom changes", "Co adatoms on Rh(111), with a quarter monolayer of an adsorbate, in which the adsorbate changes"], "substrate": "The cell has Rh₆₄Cl₄ and one adatom, in 10.69 × 10.69 Å at 60°, and is 23.6 Å high. It was cut from the fcc crystal (a = 3.780 Å in PBEsol), with close-packed rows along x, and its lowest 32 atoms are held. The added element's arrangement is a chosen model, p(2×2) and begun in the fcc hollows, and wasn't compared with others, such as mixed, clustered or misfitted ones. The clean slab was relaxed in each semilocal method, also from one random shake, which found nothing lower by over 0.02 eV. No other reconstruction was tried, whatever the real face does.", "method": {"PBEsol": "Plane-wave PAW in the DFT code, with a cutoff of 420 eV (the middle of a smooth one), 3 × 3 k-points centred on Γ, Gaussian smearing of 0.15 eV extrapolated to zero, and a dipole correction. Spin is collinear, with a free moment. Each site and saddle is converged to 0.03 eV/Å on DFT's own forces, and each saddle's DFT curvature along its path is negative or nearly zero, unless a doubt says otherwise. Forces had an SCF tolerance of 1e-6 eV an atom, which is looser than the default. Each energy had the default, and the program's search for lower electronic states. In a magnetic slab that search keeps the order of the slab's moments.", "r²SCAN+rVV10": "Converged in the same way at its own lattice constant (+0.2%), with a cutoff of 510 eV. PBEsol's points didn't give its barriers, so it had a search of its own, from those paths.", "RPBE": "Converged in the same way at its own lattice constant (+1.9%), with a cutoff of 420 eV. Its points began at PBEsol's, and it had no search of its own for other sites or paths.", "search": "The learned potential PET-OMat-S v1.0.0, corrected to this case's 75 PBEsol points, proposed the structures. From 9 unlike places it found 9 sites and traced 42 paths between sites. Exchange with the surface's atoms isn't covered. Every energy here is DFT's, but which sites a saddle joins, and the stability of each point in other directions, rest on that corrected potential.", "left_out": "The energies have no zero-point or thermal part, and no spin–orbit coupling. The cell is neutral, and the surface has no defects but those named."}, "known_errors": ["No measurement on a strained, capped, alloyed or partly covered metal was compared. Against 87 measured barriers on flat faces, mostly of metals, r²SCAN+rVV10's median error is 26% (0.08 eV), more often too high than too low, which misses our mark of 20%. Between cases that share an adatom or a substrate and differ by over 0.1 eV, it has the right order in 169 of 186 pairs, with a mean error of 47% of the mean difference. The measurements have errors too, and those of different laboratories sometimes differ severalfold. On the 67 that all three have, the median errors are 25% in r²SCAN+rVV10, 26% in PBEsol and 19% in RPBE.", "Against 26 measured adsorption energies of metal atoms, nearly all on metals, r²SCAN+rVV10's median error is 26% (0.53 eV; always guessing the measured median gives 15%), and it binds too strongly in 21. That misses our mark of 10%.", "A harder search from other starts, begun on another potential, was made for 24 random cases of this sort. It changed none of 31 barriers by over 0.03 eV, and 2 more had a value in only one of the searches. Rearranged structures are only met by chance, and it met one over 0.1 eV below the usual search's lowest in 1 of those cases. In one its lowest site was 1.6 eV (20%) higher.", "In 15 random cases on flat metals, two more layers with a finer k-mesh and more vacuum changed barriers by a mean of 0.01 eV (2% of their mean size) and at most 0.03 eV, and adsorption energies by a mean of 0.04 eV (1% or less of their mean size) and at most 0.14 eV. In 1 case the larger cell gave no barrier. In one more the two cells' lowest sites were unlike structures, 2.8 eV apart.", "In 11 random cases on flat metals, a wider cell changed barriers by a mean of 0.01 eV (3% of their mean size) and at most 0.07 eV, and adsorption energies by a mean of 0.04 eV (1% of their mean size) and at most 0.11 eV. In one more the two cells' lowest sites were unlike structures, 1.1 eV apart."], "meanings": "An adsorption energy is from the clean slab and the free atom, and is negative where the atom binds. A barrier for hopping is the highest saddle on the lowest route that was found from the adatom's lowest site to a copy of it, less that site's energy. A structure counts as rearranged, and not as a site, if an atom of the slab has left its place, or if the adatom lies over 2 Å below where it would touch the slab from above (by covalent radii). The capping Cl isn't counted in that height, so a site may lie between the caps or under them. At a site the Cl may have moved to the next hollow, but not off the slab.", "doubts": ["Some of these results are doubtful; see the notes after them."], "energies_eV": {"barrier for hopping, in the easiest direction": {"PBEsol": 0.358, "r²SCAN+rVV10": 0.342, "RPBE": 0.459}, "adsorption energy": {"PBEsol": -4.556, "r²SCAN+rVV10": -4.054, "RPBE": -3.582}, "adsorption energy in the rearranged structure": {"PBEsol": -4.564}}, "agreement_between_methods": ["The barrier for hopping spans 0.117 eV among these 3 methods, or 30% of their mean size.", "The adsorption energy spans 0.974 eV among these 3 methods, or 24% of their mean size.", "They agree on the sign of each energy that more than one of them gives."], "rates_per_second": {"about": "At 25, 100, 250 and 400 °C, for crossing one copy of that saddle from the site that its barrier counts from, by transition-state theory with no tunnelling or recrossing. The prefactors haven't been checked against measurements, and an error of 0.1 eV in a barrier changes a rate 49-fold at 25 °C and 5.6-fold at 400 °C.", "hopping, in the easiest direction": {"prefactor": "6.2e12, 7.8e12, 1.1e13, 1.4e13 (assumed to be kT/h, so these rates may be tenfold off or more)", "PBEsol": "5.5e6, 1.1e8, 3.9e9, 2.9e10", "r²SCAN+rVV10": "1.0e7, 1.9e8, 5.5e9, 3.9e10", "RPBE": "1.1e5, 4.9e6, 4.1e8, 5.1e9", "fastest_over_slowest": "95, 38, 13, 7.5"}}, "routes_in_PBEsol": {"barrier for hopping, in the easiest direction": "Routes of this height span the whole plane. On the corrected potential one of them has 12 moves, of 0.1, 0.3, 0.7, 0.7, 0.9, 0.7, 0.7, 0.3, 0.1, 0.4, 0.5 and 0.4 Å, and advances by (-2.7, 4.6) Å. A move of under 0.3 Å is the surface's own rearrangement, such as a dimer's flip. At its highest saddle it is mostly the surface's atoms that move."}, "sites_and_saddles_in_PBEsol": {"lowest site": {"nearest_neighbours_A": "1 Cl at 2.14, 1 Cl at 2.15, 2 Rh at 2.36", "height_over_the_clean_slab's_outermost_atom_A": 0.06, "most_displaced_atom_of_the_slab": "Cl, by 1.81 Å, with its neighbours 1 Co at 2.14, 1 Rh at 2.40 Å", "adatom's_Bader_charge_e": 0.63, "adatom's_Hirshfeld_moment_muB": 1.74, "cell's_moment_muB": 2.58, "change_in_the_work_function_eV": 0.15, "atoms_around_the_adatom_A": "Co 0.00 0.00 0.00; Cl -1.80 -0.99 0.59; Cl 1.79 1.03 0.60; Rh 0.67 -1.23 -1.90; Rh -0.75 1.18 -1.90; Rh 1.97 1.13 -1.78; Rh -2.05 -1.16 -1.78; Rh 0.65 3.46 -1.87; Rh -0.70 -3.47 -1.87; Rh 3.32 -1.17 -1.91; Rh -3.40 1.14 -1.90; Rh 0.63 0.38 -4.04"}, "saddle of the hop": {"energy_over_the_lowest_site_eV": 0.358, "nearest_neighbours_A": "1 Cl at 2.14, 1 Rh at 2.33, 1 Rh at 2.36, 1 Rh at 2.59", "height_over_the_clean_slab's_outermost_atom_A": 0.01, "most_displaced_atom_of_the_slab": "Cl, by 1.48 Å, with its neighbours 1 Co at 2.14, 1 Rh at 2.44 Å", "adatom's_Bader_charge_e": 0.53, "adatom's_Hirshfeld_moment_muB": 1.75, "cell's_moment_muB": 2.28, "change_in_the_work_function_eV": -0.09, "adatom's_rough_share_of_the_motion_along_the_path": 0.19, "atoms_around_the_adatom_A": "Co 0.00 0.00 0.00; Cl 1.78 1.01 0.62; Rh -0.35 1.36 -1.86; Rh 1.04 -1.05 -1.84; Rh -1.62 -1.01 -1.76; Cl -2.86 -0.17 0.06; Rh 2.34 1.31 -1.74; Rh -3.02 1.35 -1.81; Rh -0.32 -3.29 -1.81; Rh 1.01 0.56 -4.00; Rh 1.03 3.64 -1.82"}, "rearranged structure": {"energy_over_the_lowest_site_eV": -0.008, "nearest_neighbours_A": "1 Cl at 2.14, 1 Cl at 2.15, 1 Rh at 2.35, 1 Rh at 2.36", "height_over_the_clean_slab's_outermost_atom_A": 0.05, "most_displaced_atom_of_the_slab": "Cl, by 3.14 Å, with its neighbours 1 Co at 2.15, 1 Rh at 2.40 Å", "adatom's_Bader_charge_e": 0.63, "adatom's_Hirshfeld_moment_muB": 1.72, "cell's_moment_muB": 2.57, "change_in_the_work_function_eV": 0.16, "atoms_around_the_adatom_A": "Co 0.00 0.00 0.00; Cl 1.80 -0.99 0.61; Cl -1.86 0.88 0.61; Rh -0.67 -1.22 -1.89; Rh 0.74 1.21 -1.89; Rh -1.98 1.12 -1.77; Rh 2.03 -1.14 -1.78; Rh -0.62 3.47 -1.86; Rh 0.69 -3.46 -1.90; Rh -3.34 -1.16 -1.90; Rh 3.39 1.14 -1.90; Rh -0.65 0.39 -4.03"}}, "in_the_other_searches": {"r²SCAN+rVV10": {"lowest site": {"nearest_neighbours_A": "2 Cl at 2.20, 2 Rh at 2.45", "size_of_the_adatom's_moment_muB": 2.3}, "saddle of the easiest hop": {"nearest_neighbours_A": "1 Cl at 2.15, 1 Rh at 2.40, 1 Rh at 2.41, 1 Rh at 2.51", "size_of_the_adatom's_moment_muB": 2.32}}}, "clean_surface": {"work_function_eV": {"PBEsol": 4.95, "r²SCAN+rVV10": 5.15, "RPBE": 5.0}, "largest_Hirshfeld_moment_of_an_atom_muB": {"PBEsol": 0.0, "r²SCAN+rVV10": 0.67, "RPBE": 0.0}}, "free_atom": {"moment_muB": {"PBEsol": 3.0, "r²SCAN+rVV10": 3.0, "RPBE": 3.0}}, "notes_on_the_results": {"doubts": ["The search in r²SCAN+rVV10 ended with a site or path that DFT hadn't converged and that might change a barrier.", "The clean slab is magnetic in r²SCAN+rVV10 (up to 0.67 μB on an atom), but not in PBEsol and RPBE. That magnetism may be an error of the functional, which its values then carry."]}, "run_times": ["r²SCAN+rVV10 relaxation of a bulk metal in the DFT code (1 atoms): 9 s on 8 vCPUs (AMD EPYC).", "r²SCAN+rVV10 relaxation of a clean slab (68 atoms): 1,334 s on 16 vCPUs (AMD EPYC).", "PBEsol relaxation of a bulk metal in the DFT code (1 atoms): 8 s on 8 vCPUs (AMD EPYC).", "PBEsol relaxation of a clean slab, 2 runs (68 atoms): 76 to 414 s each on 16 vCPUs (AMD EPYC).", "search for sites and paths on the learned potential PET-OMat-S v1.0.0 (69 atoms): 401 s on 8 vCPUs (AMD EPYC).", "PBEsol single points that steer the search in the DFT code, 31 runs (69 atoms): 10 to 21 s each on one H100.", "search for sites and paths on the learned potential PET-OMat-S v1.0.0, corrected to the DFT points so far, 2 runs (69 atoms): 461 to 1,629 s each on 8 vCPUs (AMD EPYC).", "PBEsol points that settle a minimum, and its search for lower states, in the DFT code, 2 runs (69 atoms): 39 to 41 s each on one H100.", "PBEsol points that settle a saddle, and its search for lower states, in the DFT code, 3 runs (69 atoms): 38 to 42 s each on one H100.", "search for sites and paths on the learned potential PET-OMat-S v1.0.0, corrected to the DFT points so far, 5 runs (69 atoms): 457 to 893 s each on 16 vCPUs (AMD EPYC, Intel Xeon).", "PBEsol single point of a clean slab, with the search for lower states, in the DFT code (68 atoms): 377 s on 16 vCPUs (AMD EPYC).", "PBEsol states of a free atom in the DFT code (1 atoms): 26 s on 8 vCPUs (AMD EPYC).", "r²SCAN+rVV10 single point of a clean slab, with the search for lower states, in the DFT code (68 atoms): 33 s on one H100.", "r²SCAN+rVV10 states of a free atom in the DFT code (1 atoms): 152 s on 8 vCPUs (AMD EPYC).", "r²SCAN+rVV10 points that settle a minimum, and its search for lower states, in the DFT code, 2 runs (69 atoms): 83 to 107 s each on one H100.", "r²SCAN+rVV10 points that settle a saddle, and its search for lower states, in the DFT code, 6 runs (69 atoms): 70 to 410 s each on one H100.", "r²SCAN+rVV10 single points that steer the search in the DFT code, 25 runs (69 atoms): 30 to 52 s each on one H100.", "RPBE relaxation of a bulk metal in the DFT code (1 atoms): 8 s on 8 vCPUs (AMD EPYC).", "RPBE relaxation of a clean slab, 2 runs (68 atoms): 64 to 715 s each on 16 vCPUs (Intel Xeon).", "RPBE single point of a clean slab, with the search for lower states, in the DFT code (68 atoms): 455 s on 16 vCPUs (Intel Xeon).", "RPBE states of a free atom in the DFT code (1 atoms): 30 s on 8 vCPUs (AMD EPYC).", "RPBE points that settle a minimum, and its search for lower states, in the DFT code (69 atoms): 50 s on one H100.", "RPBE points that settle a saddle, and its search for lower states, in the DFT code, 3 runs (69 atoms): 47 to 223 s each on one H100."]}